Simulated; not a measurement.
{"formula": "Ti4NbZn", "space_group": "C2/m", "property": "plasma frequency and Fermi velocity", "method": {"name": "r²SCAN", "program": "The DFT code and BoltzTraP2 26.3.1", "known_error": "In our tests on 28 metals, its plasma frequencies missed the measured ones by 13% in the median and were mostly too high, most of all in the magnets Fe and FeSn, at 1.7 and 2.6 times the measured."}, "notes": ["BoltzTraP2 interpolated the bands from 765 irreducible k-points. The sums over the Fermi surface are at 300 K, without spin–orbit coupling. The plasma frequency is Drude's, unscreened. All electrons are taken to have one mean free path λ, which isn't calculated. Correlations that make electrons heavier are left out.", "These are the figures of the magnetic order that is given, and can change much with that order."], "caution": "The crystal's structure or ground state is in some doubt; see the notes after the results.", "values": {"plasma_frequency_eV": 2.63, "rms_fermi_velocity_1e5_m_per_s": 2.13, "resistivity_times_mean_free_path_1e-16_ohm_m2": 16.7, "lowest_plasma_frequency_eV": 2.3, "highest_plasma_frequency_eV": 3.1, "resistivity_times_mean_free_path_along_best_axis_1e-16_ohm_m2": 12.8, "resistivity_times_mean_free_path_along_worst_axis_1e-16_ohm_m2": 20.6}, "structure": {"cell": {"a": 9.374, "b": 3.758, "c": 6.051, "beta": 110.52}, "sites": [["Ti", "4i", 0.3375, 0, 0.173], ["Ti", "4i", 0.3327, 0, 0.659], ["Nb", "2a", 0, 0, 0], ["Zn", "2c", 0, 0, 0.5]], "relaxed_in": "r²SCAN", "starting_structure": "a calculated one from the Alexandria database"}, "ground_state": {"method": "r²SCAN", "program": "dft", "energy_above_hull_meV_per_atom": 46, "magnetic_order": "antiferromagnetic", "kind_of_order_is_decided_in_this_method": false}, "notes_on_the_results": {"notes": ["The plasma frequency is 3.10 eV along b, 2.43 normal to the bc plane and 2.30 along c, with a root mean square of 2.63. On their own k-mesh, these sums have 0.97 states per eV and atom at the Fermi level.", "The resistivity times λ is 12.8 × 10⁻¹⁶ Ω m² along b, 18.6 at 17° from the normal to the bc plane and 20.6 at 17° from c, with a harmonic mean of 16.7.", "The remaining notes are on the crystal's structure and ground state.", "The magnetic order is undecided, since the lowest states are too close to rank with confidence. DFT often gives a metal weak moments that the real one lacks, so this one's may not be real."]}, "run_times": {"this_property": ["r²SCAN single point with band energies, 6 runs (12 atoms, 432 k-points, spin-polarised): from 20 s (bands at 111 k-points) to 37 s (bands at 320 k-points) on 16 vCPUs (AMD EPYC), summing to 2.8 min.", "BoltzTraP2, band interpolation and Boltzmann transport, 3 runs (12 atoms, 20 bands): from 5 s (111 irreducible k-points) to 8 s (765 irreducible k-points) on 4 vCPUs (AMD EPYC), summing to 18 s.", "Together these used 45 vCPU-minutes."]}}